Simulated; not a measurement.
{"formula": "SrGaAlS4", "space_group": "P4/nbm", "property": "lattice thermal conductivity", "of": {"temperature_K": 300}, "method": {"name": "the phonons' Boltzmann equation with three-phonon, four-phonon and isotope scattering, and wave-like tunnelling between branches, on forces from r²SCAN", "program": "The DFT code, phono3py 4.13 and FourPhonon 1.3, with our own scripts for the force constants", "known_error": "In our test of r²SCAN near 300 K on 44 crystals that are bonded in three dimensions, it lay typically 13% above single crystals' measured values and 50% above polycrystals', and one in ten was off by a factor of 2."}, "notes": ["The crystal is taken as perfectly ordered, and any mixing of its elements on one kind of site, as in a solid solution, would usually lower the conductivity, and greatly if their masses differ widely.", "The conductivity is a mean over directions, for the perfect lattice as it is at 0 K, whether or not that survives to this temperature.", "The force constants were fitted to the forces in 72 randomly displaced supercells, with Born charges found by perturbation theory with r²SCAN.", "The strongest bonds set the cubic forces' share, which says little of a loosely held atom.", "The carriers' medians are weighted by the heat that each mode carries, and that of the free path needn't be the product of the other two. These medians follow whichever modes still carry the heat, so more scattering can raise them.", "The carriers' speed along a direction is only its part that way, and the figures that name no direction are of the mean.", "Branches are counted from the lowest at each wavevector.", "The phonons' mesh has 441 wavevectors, and a listed mode's share of the heat is that of all its equivalent wavevectors together. The modes nearest Γ also stand for the longer waves that the mesh misses, so their shares, and those of the lowest frequencies, depend on the mesh.", "Tunnelling between branches is in the conductivity, and is left out of the shares of the heat and of the medians.", "Wavevectors q are in the reciprocal axes of the conventional cell.", "The remaining notes are on the crystal's structure and ground state.", "The gap in r²SCAN is typically 20 to 30% too narrow, by our tests."], "values": {"conductivity_W_per_m_K": 3.9, "conductivity_by_axis_W_per_m_K": {"a": 2.2, "b": 2.2, "c": 7.2}, "isotopically_pure_conductivity_W_per_m_K": 3.9, "conductivity_in_100_nm_grains_W_per_m_K": 2.9, "conductivity_by_axis_within_one_100_nm_grain_W_per_m_K": {"a": 1.6, "b": 1.6, "c": 5.4}, "frequency_below_which_heat_is_carried_in_100_nm_grains_cm-1": {"50%": 92, "90%": 208}, "percent_of_heat_by_the_lowest_three_branches_in_100_nm_grains": 38, "lattice_thermal_diffusivity_mm2_per_s": 2.5, "isochoric_heat_capacity_MJ_per_m3_K": 1.54, "heat_carriers": {"median_free_path_nm": 17, "median_speed_km_per_s": 2.6, "median_lifetime_ps": 5.9, "percent_of_heat_capacity_that_carries_half_the_heat": 2.2}, "heat_carriers_along_the_best_direction": {"median_speed_km_per_s": 3.2, "median_lifetime_ps": 5.1, "percent_of_heat_capacity_that_carries_half_the_heat": 1.8}, "heat_carriers_along_the_worst_direction": {"median_speed_km_per_s": 1.7, "median_lifetime_ps": 9.0, "percent_of_heat_capacity_that_carries_half_the_heat": 0.6}, "frequency_below_which_heat_is_carried_cm-1": {"50%": 65, "90%": 193}, "percent_of_heat_by_frequency_cm-1": {"0 to 25": 11, "25 to 50": 28, "50 to 75": 15, "75 to 100": 8, "100 to 125": 5, "125 to 150": 9, "150 to 175": 6, "175 to 200": 9, "200 to 225": 4, "225 to 250": 2, "over 250": 3}, "percent_of_heat_by_branch": {"1": 14, "2": 18, "3": 19, "4": 5, "5": 2, "6": 1, "7 to 42": 41}, "modes_that_carry_the_most_heat": [{"branch": 3, "at": "q = (0, 0, 1/9)", "equivalent_wavevectors": 2, "frequency_cm-1": 38, "speed_km_per_s": 5.8, "lifetime_ps": 64, "percent_of_heat": 5.9}, {"branch": 3, "at": "q = (1/7, 0, 1/9)", "equivalent_wavevectors": 8, "frequency_cm-1": 44, "speed_km_per_s": 4.9, "lifetime_ps": 20, "percent_of_heat": 4.8}, {"branch": 2, "at": "q = (1/7, 0, 0)", "equivalent_wavevectors": 4, "frequency_cm-1": 17, "speed_km_per_s": 2.6, "lifetime_ps": 75, "percent_of_heat": 3.0}, {"branch": 1, "at": "q = (1/7, 0, 0)", "equivalent_wavevectors": 4, "frequency_cm-1": 16, "speed_km_per_s": 2.5, "lifetime_ps": 68, "percent_of_heat": 2.4}, {"branch": 2, "at": "q = (1/7, 0, 1/9)", "equivalent_wavevectors": 8, "frequency_cm-1": 28, "speed_km_per_s": 3.1, "lifetime_ps": 24, "percent_of_heat": 2.1}, {"branch": 3, "at": "q = (1/7, 0, 0)", "equivalent_wavevectors": 4, "frequency_cm-1": 28, "speed_km_per_s": 4.3, "lifetime_ps": 18, "percent_of_heat": 1.9}, {"branch": 3, "at": "q = (1/7, 1/7, 1/9)", "equivalent_wavevectors": 8, "frequency_cm-1": 50, "speed_km_per_s": 4.3, "lifetime_ps": 12, "percent_of_heat": 1.9}, {"branch": 1, "at": "q = (1/7, 0, 1/9)", "equivalent_wavevectors": 8, "frequency_cm-1": 23, "speed_km_per_s": 2.5, "lifetime_ps": 29, "percent_of_heat": 1.8}], "heat_capacity_weighted_anharmonic_linewidth_percent_of_frequency": 1.8, "cubic_forces_at_classical_thermal_displacements_percent_of_harmonic": 17, "four_phonon_percent_of_heat_carrying_phonons_scattering": 9, "tunnelling_percent_of_conductivity": 5}, "structure": {"origin_choice": 2, "cell": {"a": 7.487, "c": 5.948}, "sites": [["Sr", "2a", 0.25, 0.25, 0], ["Ga", "2d", 0.75, 0.25, 0.5], ["Al", "2c", 0.75, 0.25, 0], ["S", "8m", 0.0873, 0.9127, 0.2445]], "relaxed_in": "r²SCAN", "starting_structure": "a calculated one, made by putting other elements into a structure from the Materials Project or the Crystallography Open Database and relaxing it with the learned potential PET-OMat"}, "ground_state": {"method": "r²SCAN", "program": "dft", "energy_above_hull_meV_per_atom": 21, "magnetic_order": "none"}, "notes_on_the_results": {"notes": ["The conductivity would be 10% higher without four-phonon scattering, and unchanged in the relaxation-time approximation.", "Our own correction for the longest sound waves, which phono3py's mesh samples poorly, gives 11% of the conductivity.", "The grains' walls are taken to scatter every phonon. The conductivity in grains includes 0.19 W/(m K) of tunnelling, which was calculated again with the walls' scattering added to the modes' widths. The values by axis within one grain include tunnelling.", "Tunnelling isn't calculated again for the mean values without four-phonon scattering and with one isotope of each element, but is held at 0.19 W/(m K).", "By the fitted force constants, the lowest optical mode at Γ is 59 cm⁻¹, moving the atoms mostly along c, with 93% of its kinetic energy on Sr; and the lowest mode of the waves that double the cell, at X, is 51 cm⁻¹, moving the atoms mostly perpendicular to c, with 35% of its kinetic energy on S, 31% on Sr and 26% on Ga. A mode can be low because its atoms are heavy, so these shares needn't show which atom is held most loosely.", "A separate calculation of its harmonic spectrum, by frozen waves, found no imaginary mode at its own wavevectors."]}, "run_times": {"this_property": ["Drawing of randomly displaced supercells: 2 s on 4 vCPUs (AMD EPYC).", "r²SCAN single point, 72 runs: from 6 s (56 atoms, 4 k-points) to 24 s (70 atoms, 12 k-points) on 16 vCPUs, summing to 14 min.", "r²SCAN single point, 4 runs (42 atoms, 6 k-points): 14 to 17 s each on 4 vCPUs (AMD EPYC), summing to 61 s.", "r²SCAN DFPT permittivity and Born charges with their ground state (14 atoms, 36 k-points, further k-points of its own for the field's response): 14 s on 16 vCPUs (AMD EPYC).", "phono3py and FourPhonon, phonon Boltzmann transport with three-phonon scattering and randomly sampled four-phonon processes, after a fit of force constants to given forces (14 atoms, 441 three-phonon q-points): 2.1 min on 16 vCPUs (AMD EPYC).", "Together these used 4.5 vCPU-hours."]}}